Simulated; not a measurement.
{"formula": "La3MoO7", "space_group": "Pmn2_1", "property": "surface energy and band edges", "of": {"face": "(1 1 0)", "terminations": ["O, with O at 0.12 Å and 2 O at 0.37 Å beneath it as cut", "2 O, with 2 O at 0.56 Å and 2 O at 0.83 Å beneath it as cut"]}, "method": {"name": "r²SCAN+U (U = 2.7 eV on Mo) on a slab", "program": "dft"}, "notes": ["Those differ slightly, which adds to the error of any difference between the runs, and can by itself fail a check.", "The slab's two sides differ, so its energy and stress are their means, and any pair of numbers is in the order of the terminations.", "In the slab, the orbitals that have a U started from the crystal's own filling. The free atoms were slightly shaken. The outer ions' other fillings weren't searched, and one may lie lower.", "The slab is bare and stoichiometric. A learned potential (PET-OMat) chose its cut and starting positions, from which r²SCAN+U relaxed it, with its middle held.", "The remaining notes are on the crystal's structure and ground state.", "The gap in r²SCAN+U may be too narrow, but a U on Mo or W can also open a gap in a crystal that is really a metal.", "r²SCAN+U can choose the wrong magnetic order, or give one to a crystal that really has none.", "A U can give moments to a compound with one d electron that really has none, as it does the metal SrVO₃, and VO₂, whose ions really pair.", "With a U, an order of the d orbitals can distort a crystal far more than it really does."], "caution": "Some of these results are doubtful; see the notes after them.", "structure": {"cell": {"a": 11.149, "b": 7.716, "c": 7.625}, "sites": [["La", "2a", 0, 0.2414, 0], ["La", "2a", 0, 0.7419, 0.0624], ["La", "4b", 0.2216, 0.499, 0.73], ["La", "4b", 0.2244, 0.9982, 0.3407], ["Mo", "2a", 0, 0.2534, 0.5319], ["Mo", "2a", 0, 0.7527, 0.5366], ["O", "2a", 0, 0.0043, 0.4631], ["O", "2a", 0, 0.5037, 0.6081], ["O", "4b", 0.12, 0.7139, 0.344], ["O", "4b", 0.1214, 0.2148, 0.7324], ["O", "4b", 0.1259, 0.7906, 0.7065], ["O", "4b", 0.1311, 0.4956, 0.0109], ["O", "4b", 0.1316, 0.9974, 0.0641], ["O", "4b", 0.1336, 0.2922, 0.3842]], "relaxed_in": "r²SCAN+U (U = 2.7 eV on Mo)", "starting_structure": "a calculated one from the Materials Project", "slab": {"atoms": 88, "thickness_A": 12.7, "surface_cell": {"a": 7.62, "b": 13.56, "gamma": 90.0}}}, "values": {"mean_surface_energy_J_per_m2": null, "ionisation_energy_eV": null, "electron_affinity_eV": null}, "ground_state": {"method": "r²SCAN+U", "program": "dft", "energy_above_hull_meV_per_atom": 6, "magnetic_order": "ferromagnetic", "kind_of_order_is_decided_in_this_method": false}, "notes_on_the_results": {"notes": ["The slab, or the cell that it's set against, may not have kept the crystal's state of spins and orbitals. So its figures are unreliable, and none is given as a value.", "The cut breaks 13.5 La–O (2.43 to 2.67 Å) and 1.9 Mo–O (1.99 to 2.02 Å) bonds per nm², besides 1.0 La–O (3.23 Å) contacts, for the two new faces together.", "The remaining notes are on the crystal's structure and ground state.", "The crystal's relaxation began in space group Pnma with 44 atoms in the primitive cell, and didn't keep that symmetry.", "The crystal lies 6 meV per atom above another structure of this formula, one from the Materials Project in space group P2_12_12_1.", "The magnetic order is undecided, since the lowest states are too close to rank with confidence.", "The gap depends on the order: in r²SCAN+U and on the same k-points, another state, with opposed spins and no net moment, has a gap that is 0.10 eV wider."], "on_the_method": {"known_error": "None applies, since it gives no value."}}, "run_times": {"this_property": ["The learned potential PET-OMat, first guess at the structure, which DFT may not use (44 atoms): 17 s on 4 vCPUs (AMD EPYC).", "The learned potential PET-OMat, screening and relaxations of candidate slabs, 4 runs: from 5.2 min (at most 96 atoms, 1 face) to 20 min (at most 200 atoms, 7 faces) on 16 vCPUs (Intel Xeon), summing to 48 min.", "r²SCAN+U single point, 4 runs (132 atoms, spin-polarised, cell with vacuum): from 28 min (6 k-points) to 4.3 h (28 k-points) on 32 vCPUs, summing to 7.3 h.", "r²SCAN+U single point, 18 runs (spin-polarised): from 33 s (44 atoms, 24 k-points) to 12 min (132 atoms, 6 k-points, cell with vacuum) on 16 vCPUs (AMD EPYC), summing to 86 min.", "r²SCAN+U relaxation in a fixed cell, 10 runs (spin-polarised): from 4.3 min (44 atoms, 24 k-points, 13 steps) to 25 min (88 atoms, 6 k-points, cell with vacuum, 16 steps) on 16 vCPUs (AMD EPYC), summing to 2.0 h.", "r²SCAN+U relaxation in a fixed cell (132 atoms, 6 k-points, spin-polarised, cell with vacuum, 9 steps): 10 min on 32 vCPUs (AMD EPYC).", "r²SCAN+U single point with band energies, 2 runs (spin-polarised): 34 s (44 atoms, 18 k-points, bands at 1 k-point) and 16 min (132 atoms, 12 k-points, bands at 17 k-points, cell with vacuum) on 16 vCPUs (AMD EPYC).", "HSE06 single point with band energies (44 atoms, 18 k-points, bands at 2 k-points, spin-polarised): 3.2 min on 32 vCPUs (AMD EPYC).", "PBEsol+U single point, 2 runs (44 atoms, 4 k-points, spin-polarised): 26 to 30 s each on 4 vCPUs.", "PBEsol+U search for the lowest filling of the orbitals (44 atoms, 4 k-points, spin-polarised, light settings): 11 min on 4 vCPUs (AMD EPYC).", "HSE06 single point with band energies (44 atoms, 18 k-points, bands at 2 k-points, spin-polarised): 17 min on 32 vCPUs (AMD EPYC).", "Together these used 322 vCPU-hours.", "These runs were for 7 cuts of its faces together."]}}